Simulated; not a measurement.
{"material": "amorphous Zr₆₃Hf₃₇ oxide", "nominal_atomic_percent": {"Hf": 12.33, "O": 66.67, "Zr": 21.0}, "how_its_cells_were_made": "The learned potential PET-MAD-S 1.6 cooled 6 melts of about 100 atoms (starting temperature 4000 to 4500 K) at 89 to 98 K/ps, with its pressure corrected to DFT's, to 45% of their starting temperature, and then to 300 K in a few ps. VASP, in r²SCAN+rVV10 without spin, then relaxed each glass's atoms and volume at 0 K. Springs kept the hot anions from pairing. So fast a quench leaves more disorder than a real glass has, and the composition may really crystallise or unmix.", "cells": 6, "density": {"method": "The volume that VASP's r²SCAN+rVV10 gave after the learned potential's quench.", "known_error": "It was 4% from the measured density (root mean square) in 45 oxide glasses and dense films.", "g_per_cm3": 7.02}, "thermal_conductivity": {"method": "Calculated by the harmonic theory of Allen and Feldman, in r²SCAN+rVV10 without spin, by our plane-wave PAW DFT code. That relaxed each cell's atoms again at its volume, to 0.003 eV/Å, and found its force constants by perturbation theory, at 500 eV and Γ. They were interpolated to 4×4×4 wavevectors, with the long-ranged forces of the Born charges. A mode's diffusivity sums its couplings to the others by the heat flux, and we gave that sum's delta function a Gaussian's standard deviation of 1.1 to 1.2 meV, which is four spacings of the lower half of the modes. The modes have Bose–Einstein statistics, and the structure is frozen at every temperature. Anharmonicity, the long free paths of sound waves, any electrons' heat and a film's interfaces are left out.", "known_error": "It usually reads low, and it failed its check on films. For about 55 bulk oxide glasses at room temperature, it gave a median 0.8 of the measured value, and 0.65 to 1.1 for eight in ten. About a quarter of those were measured as diffusivities, which we multiplied by our own heat capacities. For 19 oxide and nitride films the median was 0.8 too, but that range was 0.5 to 1.6, and it predicted the changes between one laboratory's films no better than assuming none. In–Zn and In–Ga–Zn oxides read 0.45 to 0.75, and no oxide of Hf or Zr could be checked. Other temperatures are nearly unchecked, and the cold values can be much lower still, as Si₃N₄'s was at 100 K.", "numerical_tests": "In tests on three to fourteen oxide cells each, other k-points, a higher cutoff or HSE06 moved the value at 300 K by under 2%. Twice the atoms moved Al₂O₃'s by 2%, and SiO₂'s by −1 ± 8%. VASP's force constants, with our own sum, agreed within 3% in two cells.", "cautions": ["Some of these results are doubtful; see the notes after them."], "at_300_k_w_per_m_k": 0.959, "its_standard_error_over_the_cells": 0.02, "by_cell_at_300_k_w_per_m_k": {"1": 1.03, "2": 0.945, "3": 0.975, "4": 0.921, "5": 0.918, "6": 0.965}, "thermal_diffusivity_at_300_k_mm2_per_s": 0.374, "by_temperature_w_per_m_k": {"100 K": 0.454, "150 K": 0.646, "200 K": 0.787, "250 K": 0.888, "300 K": 0.959, "400 K": 1.05, "500 K": 1.09, "600 K": 1.12}, "notes_on_the_results": {"cautions": ["In cell 1, the Bragg reflections are near or over our limit for a glass, so there may be some crystalline order."]}}, "minimum_thermal_conductivity": {"method": "Cahill and Pohl's formula, for comparison, with the speeds of sound from Voigt's averages of VASP's r²SCAN+rVV10 elastic constants. For those a learned potential proposed how the ions follow a strain.", "known_error": "For about 75 oxides and nitrides, the value at 300 K was a median 1.0 times the measured one, and 0.7 to 1.6 for eight in ten. Such cells' Young's moduli average about a fifth under the measured ones, so the speeds are probably a tenth low.", "longitudinal_and_transverse_speeds_km_per_s": [5.37, 2.77], "at_300_k_w_per_m_k": 1.0, "at_high_temperature_w_per_m_k": 1.1}, "thermodynamics": {"method": "Our harmonic sums over the same r²SCAN+rVV10 modes of our DFT code, at constant volume.", "known_error": "They weren't checked against measurements. They leave out anharmonicity, expansion, the glass transition and the configurational entropy.", "heat_capacity_j_per_g_k": {"100 K": 0.145, "150 K": 0.224, "200 K": 0.286, "250 K": 0.332, "300 K": 0.365, "400 K": 0.407, "500 K": 0.43, "600 K": 0.445}, "vibrational_entropy_at_300_k_j_per_k_and_mole_of_atoms": 19.4, "zero_point_energy_mev_per_atom": 67.9}, "vibrations": {"method": "Our sums over the same harmonic r²SCAN+rVV10 modes and Allen–Feldman diffusivities of our DFT code, with the cells pooled. A participation ratio is 1 where all atoms share a mode's energy equally.", "known_error": "They weren't checked against measurements. In four cells of various glasses, VASP's wavenumbers agreed within about 5 cm⁻¹ (root mean square). So small a cell describes the lowest band poorly, and overstates a localised mode's participation ratio.", "columns": ["per cent of the modes", "their mean diffusivity in mm²/s", "per cent of the conductivity at 300 K", "their mean participation ratio at Γ", "per cent of the infrared intensity at Γ, by the Born charges of every cell"], "by_wavenumber_per_cm": {"0 to 50": [1.4, 0.994, 4.9, 0.19, 0.2], "50 to 100": [6.5, 0.539, 12.1, 0.24, 0.8], "100 to 150": [9.1, 0.439, 13.7, 0.28, 1.6], "150 to 200": [8.8, 0.417, 12.2, 0.35, 3.3], "200 to 250": [8.8, 0.367, 10.4, 0.4, 7.9], "250 to 300": [8.4, 0.334, 8.6, 0.41, 11.9], "300 to 350": [7.7, 0.324, 7.2, 0.41, 15.5], "350 to 400": [7.2, 0.329, 6.4, 0.39, 14.8], "400 to 450": [7.4, 0.333, 6.2, 0.38, 14.9], "450 to 500": [7.4, 0.313, 5.4, 0.36, 9.8], "500 to 550": [7.0, 0.296, 4.4, 0.35, 6.9], "550 to 600": [5.7, 0.277, 3.1, 0.3, 4.9], "600 to 650": [3.9, 0.261, 1.8, 0.28, 2.7], "650 to 700": [3.4, 0.289, 1.6, 0.31, 1.3], "700 to 750": [3.9, 0.258, 1.4, 0.25, 1.6], "750 to 800": [2.6, 0.159, 0.5, 0.14, 1.1], "800 to 850": [0.6, 0.09, 0.1, 0.07, 0.5], "850 to 900": [0.2, 0.139, 0.0, 0.03, 0.3]}}, "dielectric_response": {"method": "Perturbation theory in r²SCAN+rVV10 by our DFT code, on a shifted 2×2×2 mesh, with the ions' part from the harmonic modes at Γ. One soft mode can dominate that part in a cell, so these are medians over every cell.", "known_error": "These weren't themselves checked against measurements. In 356 oxide cells both constants were a median 2% above those of a method in VASP, whose static constant erred by about 25% against measured oxides. That one was 1.6 to 1.8 times too high for five of nine films with much La or Zr, and only 0.4 to 0.6 of the four highest measured constants, those of Nb₂O₅, SrTa₂O₆, LaLuO₃ and a bismuth borate.", "electronic_dielectric_constant": 4.64, "static_dielectric_constant": 22.8, "mean_born_charges_e": {"Hf": 5.05, "O": -2.56, "Zr": 5.16}}, "run_times": ["r²SCAN+rVV10 relaxation, perturbation theory with a field and Allen–Feldman sums in our DFT code, 6 runs (99 to 102 atoms): 589 to 772 s each on 16 vCPUs (AMD EPYC)."]}